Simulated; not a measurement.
{"formula": "AuCrSnS3", "space_group": "Cmcm", "property": "altermagnetism and spin splitting", "method": {"name": "r²SCAN", "program": "dft", "known_error": "Its classing of a given order agreed with a second analysis for all 137 antiferromagnets in our tests, so it is as sure as the calculated order and structure."}, "notes": ["The values leave out spin–orbit coupling.", "The remaining notes are on the crystal's structure and ground state.", "r²SCAN can choose the wrong magnetic order, or give one to a crystal that really has none."], "caution": "The crystal's structure or ground state is in some doubt; see the notes after the results.", "structure": {"cell": {"a": 3.634, "b": 14.155, "c": 9.679}, "sites": [["Au", "4c", 0, 0.3336, 0.25], ["Cr", "4a", 0, 0, 0], ["Sn", "4c", 0, 0.6766, 0.25], ["S", "4c", 0, 0.043, 0.25], ["S", "8f", 0, 0.3865, 0.02]], "relaxed_in": "r²SCAN", "starting_structure": "a calculated one from the Open Quantum Materials Database"}, "values": {"is_altermagnet": false, "largest_spin_moment_within_a_sphere_μB": 2.78, "best_other_order_less_best_altermagnet_meV_per_magnetic_atom": -3.5}, "ground_state": {"method": "r²SCAN", "program": "dft", "energy_above_hull_meV_per_atom": 78, "magnetic_order": "antiferromagnetic"}, "notes_on_the_results": {"notes": ["In the calculated order, spins are parallel out to 3.63 Å, and opposed in all of the Cr–Cr pairs at 4.84 Å and in all at 6.05 Å. The real crystal's pattern can be another.", "It isn't an altermagnet, since a translation takes one spin's atoms to the other's, which makes the two spins' bands the same at every k-point. Of the orders that were searched, the best altermagnet lies 3.5 meV per Cr higher. That compares the best order of each sort on the structure and k-points of the search's rougher runs, and so leaves out what each gains by relaxing.", "The remaining notes are on the crystal's structure and ground state.", "Without a U, the gap in r²SCAN of a compound with moments on an open d shell can be several times too narrow."]}}